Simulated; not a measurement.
{"formula": "Li2CrO4·2H2O", "space_group": "P2_12_12_1", "property": "band gap", "method": {"name": "HSE06, without phonons or spin–orbit coupling, but for the values that name the coupling", "program": "dft", "known_error": "We have no test on chromates, and in our tests on 35 oxides of other early transition metals with wide gaps, HSE06 lay 1.0 eV above the measured edge of absorption on average."}, "notes": ["The chromate ion also absorbs light below this gap, by an excitation within the ion, so the gap is no edge of absorption.", "HSE06's band edges were sought on its k-mesh, at points where the ground state's bands lie at or near their edges, and where its own levels pointed to a narrower gap. So a place that symmetry doesn't fix is usually taken from those bands, and is only rough.", "Coordinates of k are in the reciprocal axes of the conventional cell."], "values": {"band_gap_eV": 4.53, "gap_type": "direct", "valence_top_at": "near k = (0.33, 0, 0)", "conduction_bottom_at": "near k = (0.33, 0, 0)", "least_direct_gap_eV": 4.53, "band_gap_with_spin_orbit_eV": 4.52}, "structure": {"cell": {"a": 5.47, "b": 7.704, "c": 11.875}, "sites": [["Li", "4a", 0.0821, 0.2048, 0.0006], ["Li", "4a", 0.1783, 0.1359, 0.3724], ["Cr", "4a", 0.1759, 0.1175, 0.6343], ["O", "4a", 0.1189, 0.6608, 0.8524], ["O", "4a", 0.1668, 0.7004, 0.1396], ["O", "4a", 0.196, 0.6666, 0.3872], ["O", "4a", 0.2009, 0.6426, 0.6112], ["O", "4a", 0.2246, 0.0156, 0.5144], ["O", "4a", 0.2408, 0.0043, 0.2381], ["H", "4a", 0.161, 0.7028, 0.3107], ["H", "4a", 0.1765, 0.6745, 0.6897], ["H", "4a", 0.2369, 0.5182, 0.6145], ["H", "4a", 0.2423, 0.5443, 0.3786]], "relaxed_in": "r²SCAN", "starting_structure": "a calculated one from the Materials Project"}, "ground_state": {"method": "r²SCAN", "program": "dft", "energy_above_hull_meV_per_atom": 2, "band_gap_eV": 3.35, "magnetic_order": "none"}, "notes_on_the_results": {"notes": ["The conduction bands are as low at the zone-boundary point k = (0.5, 0, 0), to within 0.01 eV.", "The gap with spin–orbit coupling is HSE06's, less the 0.01 eV that the coupling takes from the gap in r²SCAN on this structure."]}, "run_times": {"this_property": ["HSE06 single point with band energies (52 atoms, 18 k-points, bands at 7 k-points): 2.2 min on 16 vCPUs (AMD EPYC).", "r²SCAN+SOC single point with band energies (52 atoms, 24 k-points, with a search for the band edges over many further k-points): 2.5 min on 16 vCPUs (AMD EPYC).", "Together these used 76 vCPU-minutes.", "Of these, the runs added for a study of the band edges with spin–orbit coupling (methods run: r²SCAN+SOC) used 40 vCPU-minutes.", "A calculation may also rest on runs that weren't added for it."]}}